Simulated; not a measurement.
{"formula": "LiCuRhF6", "space_group": "C2/c", "property": "relaxed structure and formation energy", "method": {"name": "r²SCAN+U (U = 3 eV on Cu)", "program": "dft", "known_error": "On oxides, oxysalts and halides of mono- and divalent Cu in our tests, each left out of the fit of its elements' energies, it missed measured formation enthalpies by 0.02 eV per atom on average. Its competing phases and elements may have used any of our builds. Put on one zero, their energies agreed within 0.13 meV per atom in nine of ten, but about one magnetic run in fifty ended in another state."}, "notes": ["A learned potential took the relaxation's first steps, and DFT finished it. No distortion of lower symmetry was looked for, except any that an order of spins or orbitals brings, so the crystal may be unstable against one.", "The hull is built from a list of measured and predicted phases of these elements, in the same method. Most of those were relaxed by a learned potential and then loosely by DFT, which in a few left the potential's cell as it was.", "The energies of the metals with a U, and of O₂, F₂ and Cl₂, each have a shift that is fitted to measured formation enthalpies.", "A label such as F1 counts that element's sites, in the structure's order.", "The formation energy is relative to bcc Li, Cu's fitted energy, fcc Rh and F₂'s fitted energy.", "Our list of phases has no other structure of this formula, so none was compared.", "In our tests on five chlorides and bromides, the gap in r²SCAN with a U was up to 1.5 eV too narrow. We have tested no fluoride, whose gap may be several eV too narrow.", "r²SCAN+U can choose the wrong magnetic order, or give one to a crystal that really has none.", "Where Cu is beyond divalent, the gap and the moments can be false: r²SCAN with a U gave both to LaCuO₃, whose films are paramagnetic metals (Wang et al., arXiv:2504.07369, 2025).", "With a U, an order of the d orbitals can distort a crystal far more than it really does."], "caution": "Some of these results are doubtful; see the notes after them.", "structure": {"cell": {"a": 4.925, "b": 8.816, "c": 8.925, "beta": 92.28}, "sites": [["Li", "4e", 0, 0.3278, 0.25], ["Cu", "4a", 0, 0, 0], ["Rh", "4e", 0, 0.662, 0.25], ["F", "8f", 0.1735, 0.1642, 0.3727], ["F", "8f", 0.1755, 0.4963, 0.3737], ["F", "8f", 0.1771, 0.1762, 0.8688]], "relaxed_in": "r²SCAN+U (U = 3 eV on Cu)", "before_relaxation": {"source": "a calculated one from the Alexandria database", "space_group": "P-31c", "cell": {"a": 5.102, "c": 9.089}, "sites": [["Li", "2c", "1/3", "2/3", 0.25], ["Cu", "2b", 0, 0, 0], ["Rh", "2d", "2/3", "1/3", 0.25], ["F", "12i", 0.0044, 0.3409, 0.6286]]}}, "values": {"formation_energy_eV_per_atom": -2.145, "energy_above_hull_meV_per_atom": 11, "band_gap_eV": 1.44, "gap_is_direct": false, "least_direct_gap_eV": 1.48, "density_g_per_cm3": 4.93, "volume_Å3_per_atom": 10.76, "magnetic_order": "antiferromagnetic", "kind_of_order_is_decided_in_this_method": true, "net_moment_μB_per_formula_unit": 0.0, "dimensions_of_bonding": 3, "is_polar": false, "nearest_neighbours_Å": {"Cu–F": 1.92, "Li–F": 1.95, "Rh–F": 1.96}, "neighbours": {"Li": "6 F (2 at 1.95, 2 at 1.98 and 2 at 2.02 Å) [LiF₆ octahedron, angles 86 to 94°]", "Cu": "6 F (2 at 1.92, 2 at 2.05 and 2 at 2.15 Å) [CuF₆ octahedron, uneven bonds]", "Rh": "6 F (2 at 1.96, 2 at 1.98 and 2 at 2.01 Å) [RhF₆ octahedron, angles 86 to 93°]", "F1": "1 Rh at 1.98 Å, 1 Li at 1.98 Å and 1 Cu at 2.05 Å", "F2": "1 Cu at 1.92 Å, 1 Rh at 2.01 Å and 1 Li at 2.02 Å", "F3": "1 Li at 1.95 Å, 1 Rh at 1.96 Å and 1 Cu at 2.15 Å"}, "shortest_distances_of_other_pairs_Å": {"Li–Rh": 2.86, "Cu–Rh": 3.56, "Li–Cu": 3.59}, "lowest_mixture_of_other_formulas": [{"formula": "LiRhF4", "space_group": "I4_1/a", "share_of_atoms": 0.667, "formation_energy_eV_per_atom": -2.295, "structure_is_by_analogy": true}, {"formula": "CuF2", "space_group": "P2_1/c", "share_of_atoms": 0.333, "formation_energy_eV_per_atom": -1.878, "structure_is_from": "the Materials Project"}], "energy_above_that_mixture_meV_per_atom": 11}, "notes_on_the_results": {"notes": ["The crystal's relaxation began in space group P-31c with 18 atoms in the primitive cell, and didn't keep that symmetry.", "Through its 6 F, Li shares edges with 3 Rh, and corners with 6 Cu. Through its 6 F, Cu shares corners with 6 Li and 6 Rh. Through its 6 F, Rh shares edges with 3 Li, and corners with 6 Cu.", "Occupations of the d shells' natural orbitals, out of 1 for each spin, with U = 3 eV on Cu: Cu, majority 1.00 × 2, 0.99 × 3 and minority 1.00 × 2, 0.99 × 2, 0.20.", "The electrons with a U may settle in several states, and this is the lowest that a search found in this cell. The orbitals with a U have less symmetry than the starting structure, and the atoms were free to follow.", "The band gap is indirect, from Γ to a point near k = (0.34, 0.55, −0.11). The least direct gap lies at a point near k = (0.04, 0.15, 0.22). Here k is in the reciprocal axes of the conventional cell."]}, "run_times": {"relaxation_and_ground_state": ["The learned potential PET-MAD, first guess at the structure, which DFT may not use (18 atoms): 11 s on 4 vCPUs (AMD EPYC).", "r²SCAN+U single point (18 atoms, 75 k-points, spin-polarised): 79 s on 4 vCPUs (Intel Xeon).", "r²SCAN+U search for the lowest filling of the orbitals, 3 runs (18 atoms, 18 k-points, spin-polarised, light settings): 37 s to 3.8 min each on 4 vCPUs (Intel Xeon), summing to 6.5 min.", "r²SCAN+U single point, 11 runs (18 atoms): from 12 s (48 k-points, light settings) to 64 s (75 k-points, spin-polarised) on 4 vCPUs (Intel Xeon), summing to 5.8 min.", "r²SCAN+U single point, 12 runs (spin-polarised): from 10 s (18 atoms, 108 k-points, light settings) to 73 s (18 atoms, 245 k-points) on 16 vCPUs (Intel Xeon), summing to 6.0 min.", "r²SCAN+U relaxation, 2 runs (18 atoms, spin-polarised): 20 s (48 k-points, 7 steps) and 56 s (144 k-points, 8 steps) on 16 vCPUs (Intel Xeon).", "r²SCAN+U single point with band energies, 2 runs (18 atoms, 245 k-points, spin-polarised): 41 s (bands at 198 k-points) and 72 s (bands at 97 k-points) on 16 vCPUs (Intel Xeon).", "Together these used 3.4 vCPU-hours."]}}